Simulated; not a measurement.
{"material": "amorphous SiO₂/largely crystalline HfO₂ with an oxide layer of 50% Mg and 50% U", "family": "dipole layers between amorphous silica and largely crystalline hafnia", "design": {"dopant": "U", "codopant": "Mg", "share": 50}, "added_cations_1e14_per_cm2": {"Mg": 3.63, "U": 3.63}, "method": "Learned potentials made this structure. NEP89 quenched the two films, and PET-MAD relaxed them, and then, with every mass set to 25 u, melted the middle of the stack at 5000 K, held it at 3200 K for 4.5 ps, cooled it to 1400 K in 9 ps and then to 100 K, and relaxed it. r²SCAN at 500 eV (PAW, Γ point, dipole correction) then relaxed it for up to 12 steps, towards 0.12 eV/Å. Atoms tagged 0 stayed where the potentials put them, and those tagged 2 moved as one body. The undoped stacks' and crystalline oxides' values were calculated beforehand in the DFT code, with the same PAW files. A threshold shift is the vacuum step of a blank, which is the same stack with a layer of HfO₂, less this stack's.", "check_against_measurements": "This method missed its check: for six elements, differences between mean shifts were 0.32 V off, where 0.25 was allowed and predicting no change gives 0.44. That supports a large change's direction, and not its size. The other quantities are unchecked. No measured shift was compared for U.", "limits": "There is no silicon channel, gate metal or fixed charge, and the layer was put at the interface by hand. The potentials have no explicit long-range electrostatics. PET-MAD's energies favour large dipoles more than r²SCAN's do, so it probably exaggerates differences between layers. The slab's free faces can set its gap. The melt's height is fixed by an assumed volume for each oxide, which the added thickness mostly repeats.", "note": "This is one small glass. Its step scatters from glass to glass by 0.6 to 1.2 V, depending on the layer, so only the mean of many is a prediction. A state's shares are as the DFT code divides it among the atoms, and another division would give other shares.", "zero_of_the_shifts": "The blank only adds HfO₂ to HfO₂, which should shift nothing, yet its vacuum step lies 0.26 ± 0.05 V from that of the stack with no layer, for an unknown cause. So the zero of these shifts is unsure by about that much, and those from the blank were mostly more negative than the measured ones.", "threshold_shift_of_all_cells_V": {"mean": -0.366, "standard_error": 0.068, "cells": 126, "mean_from_the_stack_with_no_layer": -0.092}, "r2SCAN": {"vacuum_step_hafnia_less_silica_eV": -0.443, "slab_gap_eV": 1.58, "highest_filled_state_shares": {"Si": 0.03, "O": 0.92, "Hf": 0.01, "U": 0.03, "Mg": 0.01}, "lowest_empty_state_shares": {"Si": 0.0, "O": 0.1, "Hf": 0.0, "U": 0.89, "Mg": 0.0}, "threshold_shift_V": -1.184, "largest_force_left_eV_per_angstrom": 0.245, "dopants": {"Mg": {"effective_coordination_number": 3.98, "oxygen_bond_angstrom": 1.976, "share_of_its_oxygens_on_Si": 0.38, "share_of_its_oxygens_on_Hf": 0.5}, "U": {"effective_coordination_number": 4.04, "oxygen_bond_angstrom": 1.977, "share_of_its_oxygens_on_Si": 0.12, "share_of_its_oxygens_on_Hf": 0.44}}, "Si_O_Si_bridges": 40, "oxygens_on_one_Si": 15, "O_O_bonds": 0}, "structure_from_the_learned_potentials": {"cell_angstrom": [10.5, 10.5, 29.0], "elements": "Si Si O O Si O O Si O Si Si Si O O O O Si Si O O O O Si O O O O O Si O Si O O O O O Si O Si O Si O O O O O O O O O Si O Si Si Si Si O Si O O O O O Si Si O O O O O O Si O O O O O O Hf O O O O O Hf O O Hf O Hf O O Hf O O O Hf Hf O Hf Hf O O Hf O O O O Hf Hf O Hf Hf Hf O O O O Hf O O O O O O O Hf O Hf Hf O O Hf O O O O Hf Hf Hf O Hf O O O O O O U Mg Mg O O O U O O O O O U O Mg O U Mg O O", "tags": "100111101110010111010010101001011010100111000111111010001110000100111010112212212112222221111121121222211212222121211112221111112122212121211122111111111111111111111111", "positions_angstrom": [[0.0, 4.593, 18.003], [10.06, 7.42, 6.162], [2.42, 7.739, 7.301], [3.741, 8.009, 9.58], [3.715, 2.67, 16.86], [0.55, 3.477, 9.258], [6.6, 5.304, 10.272], [6.4, 3.985, 6.709], [5.408, 10.319, 10.336], [4.41, 2.777, 12.844], [8.426, 2.149, 11.55], [7.18, 6.887, 5.856], [9.618, 8.591, 7.214], [5.304, 2.5, 14.154], [2.889, 2.609, 8.225], [0.779, 9.113, 9.497], [0.737, 0.663, 11.921], [7.817, 4.68, 9.422], [6.654, 5.325, 5.766], [0.278, 4.67, 11.648], [2.307, 5.9, 5.505], [6.117, 7.909, 5.125], [5.116, 4.98, 10.93], [0.992, 3.598, 6.699], [4.166, 4.388, 9.792], [8.722, 7.001, 5.296], [9.788, 7.451, 11.164], [6.251, 1.048, 8.272], [8.091, 9.01, 7.579], [2.996, 3.432, 13.017], [3.432, 8.661, 8.151], [1.709, 0.74, 10.577], [4.114, 1.161, 12.338], [0.709, 1.144, 8.146], [8.6, 3.473, 10.438], [4.889, 4.062, 7.278], [10.163, 4.347, 10.267], [2.571, 5.163, 7.979], [4.986, 8.916, 5.75], [1.934, 7.545, 11.374], [1.49, 0.039, 9.092], [3.273, 1.663, 15.769], [0.806, 8.001, 5.258], [0.138, 6.085, 6.923], [6.625, 2.439, 6.128], [4.016, 8.992, 12.026], [7.551, 1.184, 10.617], [7.689, 2.476, 18.34], [9.944, 1.606, 11.611], [9.241, 5.453, 9.44], [3.549, 7.705, 11.148], [2.778, 10.134, 8.143], [0.568, 8.376, 10.961], [1.266, 2.675, 8.034], [3.678, 4.028, 8.345], [6.469, 0.862, 6.648], [4.378, 6.324, 11.508], [4.98, 10.316, 11.9], [7.85, 2.594, 12.943], [7.447, 4.266, 7.908], [7.717, 10.283, 6.592], [4.834, 8.659, 7.357], [3.55, 8.438, 5.064], [6.764, 0.244, 9.581], [1.484, 5.181, 6.753], [7.299, 7.582, 7.342], [1.265, 0.951, 13.405], [7.768, 9.564, 9.067], [0.762, 1.146, 16.576], [5.354, 0.035, 5.723], [0.242, 9.602, 11.992], [2.321, 7.546, 5.686], [2.676, 2.481, 18.172], [0.051, 9.6, 18.142], [3.717, 4.36, 23.885], [6.162, 7.854, 23.933], [7.776, 0.778, 20.268], [6.482, 6.102, 22.121], [7.599, 0.854, 22.401], [6.246, 5.174, 13.974], [3.761, 6.099, 21.925], [0.539, 5.732, 19.093], [2.582, 7.875, 20.311], [9.016, 9.602, 21.924], [7.599, 4.353, 22.407], [8.97, 7.855, 23.882], [3.716, 0.855, 23.876], [2.35, 7.851, 22.402], [6.157, 0.85, 23.926], [1.307, 0.824, 18.536], [6.71, 0.907, 16.016], [6.693, 8.032, 16.315], [9.201, 9.64, 19.684], [9.109, 1.879, 15.194], [8.963, 0.856, 23.877], [6.489, 7.732, 13.784], [1.343, 7.873, 18.589], [10.264, 6.102, 23.51], [2.993, 6.457, 18.147], [2.35, 4.354, 22.407], [5.015, 9.6, 23.504], [6.481, 2.604, 22.118], [1.236, 9.603, 22.123], [6.446, 0.876, 18.376], [1.024, 7.232, 16.721], [6.161, 4.349, 23.936], [10.498, 3.135, 18.736], [9.009, 2.608, 21.924], [5.013, 6.101, 23.512], [2.347, 0.854, 22.405], [3.76, 2.61, 21.926], [9.188, 6.183, 19.855], [7.602, 7.852, 22.406], [3.957, 2.707, 19.792], [1.231, 6.102, 22.115], [10.301, 0.875, 19.905], [5.198, 4.335, 19.611], [7.798, 7.711, 19.967], [2.402, 5.744, 16.243], [8.968, 4.36, 23.882], [3.763, 9.6, 21.92], [1.23, 2.603, 22.115], [2.565, 0.89, 20.266], [5.069, 7.793, 19.826], [2.745, 4.353, 20.342], [8.094, 4.388, 20.3], [8.964, 2.485, 19.842], [3.865, 4.242, 16.376], [10.262, 9.602, 23.512], [3.979, 5.973, 19.794], [0.912, 7.85, 23.932], [0.906, 0.854, 23.934], [5.012, 2.603, 23.511], [5.105, 0.926, 19.93], [0.91, 4.35, 23.933], [2.512, 9.641, 18.366], [3.719, 7.853, 23.875], [3.943, 9.616, 19.776], [10.261, 2.603, 23.509], [6.454, 8.084, 18.35], [5.072, 2.366, 17.767], [7.112, 2.576, 14.889], [6.486, 9.601, 22.113], [9.009, 6.104, 21.924], [6.261, 10.299, 12.866], [7.096, 8.055, 11.192], [1.676, 5.987, 14.385], [4.433, 9.765, 14.803], [5.822, 5.781, 15.681], [1.671, 4.758, 12.945], [3.056, 0.681, 14.233], [5.227, 9.664, 18.097], [7.783, 9.719, 18.233], [4.191, 6.784, 15.555], [10.127, 0.287, 15.239], [6.013, 6.085, 17.782], [5.347, 3.696, 11.862], [0.882, 4.497, 16.688], [0.589, 9.228, 14.957], [10.302, 7.923, 19.99], [6.319, 9.54, 14.892], [9.207, 6.918, 13.919], [0.365, 7.284, 14.912], [7.007, 4.094, 16.186], [8.144, 7.598, 12.555], [6.886, 4.288, 18.321], [8.935, 5.206, 18.003], [8.363, 9.616, 14.424]]}, "structure_after_r2SCAN": {"cell_angstrom": [10.5, 10.5, 29.0], "elements": "Si Si O O Si O O Si O Si Si Si O O O O Si Si O O O O Si O O O O O Si O Si O O O O O Si O Si O Si O O O O O O O O O Si O Si Si Si Si O Si O O O O O Si Si O O O O O O Si O O O O O O Hf O O O O O Hf O O Hf O Hf O O Hf O O O Hf Hf O Hf Hf O O Hf O O O O Hf Hf O Hf Hf Hf O O O O Hf O O O O O O O Hf O Hf Hf O O Hf O O O O Hf Hf Hf O Hf O O O O O O U Mg Mg O O O U O O O O O U O Mg O U Mg O O", "tags": "100111101110010111010010101001011010100111000111111010001110000100111010112212212112222221111121121222211212222121211112221111112122212121211122111111111111111111111111", "positions_angstrom": [[0.33, 4.585, 17.71], [10.06, 7.42, 6.162], [2.42, 7.739, 7.301], [3.777, 8.052, 9.59], [4.092, 2.698, 16.617], [0.551, 3.506, 9.234], [6.582, 5.318, 10.18], [6.4, 3.985, 6.709], [5.494, 10.38, 10.408], [4.587, 2.842, 12.924], [8.579, 2.14, 11.461], [7.18, 6.887, 5.856], [9.618, 8.591, 7.214], [5.65, 2.906, 14.148], [2.889, 2.609, 8.225], [0.776, 9.145, 9.486], [0.851, 0.706, 11.87], [7.832, 4.708, 9.402], [6.654, 5.325, 5.766], [0.334, 4.738, 11.596], [2.307, 5.9, 5.505], [6.117, 7.909, 5.125], [5.134, 4.995, 10.9], [0.992, 3.598, 6.699], [4.138, 4.39, 9.802], [8.722, 7.001, 5.296], [9.852, 7.474, 11.163], [6.251, 1.048, 8.272], [8.091, 9.01, 7.579], [3.166, 3.492, 13.023], [3.432, 8.661, 8.151], [1.853, 0.73, 10.549], [4.333, 1.198, 12.516], [0.709, 1.144, 8.146], [8.633, 3.531, 10.438], [4.889, 4.062, 7.278], [10.184, 4.403, 10.231], [2.571, 5.163, 7.979], [4.986, 8.916, 5.75], [1.996, 7.658, 11.398], [1.513, 0.05, 9.086], [3.762, 1.684, 15.495], [0.806, 8.001, 5.258], [0.138, 6.085, 6.923], [6.625, 2.439, 6.128], [4.133, 9.032, 12.055], [7.692, 1.201, 10.524], [8.02, 2.471, 18.049], [10.116, 1.677, 11.435], [9.247, 5.498, 9.409], [3.612, 7.764, 11.17], [2.778, 10.134, 8.143], [0.604, 8.429, 10.964], [1.266, 2.675, 8.034], [3.678, 4.028, 8.345], [6.469, 0.862, 6.648], [4.408, 6.348, 11.488], [5.131, 10.342, 11.988], [8.095, 2.479, 12.916], [7.447, 4.266, 7.908], [7.717, 10.283, 6.592], [4.834, 8.659, 7.357], [3.55, 8.438, 5.064], [6.809, 0.261, 9.576], [1.484, 5.181, 6.753], [7.299, 7.582, 7.342], [1.382, 1.016, 13.34], [7.758, 9.539, 9.069], [1.303, 1.124, 16.211], [5.354, 0.035, 5.723], [0.284, 9.675, 11.968], [2.321, 7.546, 5.686], [3.019, 2.491, 17.891], [0.319, 9.72, 17.698], [4.079, 4.348, 23.593], [6.524, 7.842, 23.64], [8.124, 0.774, 19.963], [6.844, 6.09, 21.828], [7.961, 0.843, 22.108], [7.212, 5.459, 13.705], [4.123, 6.087, 21.632], [0.896, 5.694, 18.818], [2.922, 7.881, 20.012], [9.378, 9.59, 21.632], [7.961, 4.342, 22.114], [9.332, 7.843, 23.589], [4.078, 0.843, 23.584], [2.712, 7.84, 22.11], [6.519, 0.838, 23.633], [1.667, 0.87, 18.268], [6.896, 0.922, 15.886], [7.134, 7.815, 16.138], [9.536, 9.661, 19.36], [9.388, 1.803, 15.304], [9.325, 0.845, 23.585], [6.472, 7.809, 13.782], [1.714, 7.893, 18.281], [10.626, 6.09, 23.217], [3.326, 6.494, 17.864], [2.712, 4.342, 22.114], [5.377, 9.588, 23.212], [6.843, 2.593, 21.826], [1.598, 9.591, 21.83], [6.781, 0.861, 18.15], [1.331, 7.229, 16.457], [6.523, 4.338, 23.644], [10.833, 3.103, 18.405], [9.371, 2.596, 21.632], [5.374, 6.089, 23.22], [2.709, 0.842, 22.113], [4.122, 2.598, 21.634], [9.57, 6.182, 19.58], [7.964, 7.84, 22.114], [4.299, 2.709, 19.536], [1.593, 6.09, 21.823], [10.649, 0.867, 19.617], [5.573, 4.302, 19.441], [8.165, 7.706, 19.719], [2.711, 5.743, 15.989], [9.33, 4.348, 23.59], [4.125, 9.588, 21.628], [1.592, 2.591, 21.823], [2.902, 0.886, 19.969], [5.411, 7.802, 19.615], [3.097, 4.353, 20.025], [8.466, 4.382, 20.002], [9.311, 2.487, 19.548], [4.196, 4.277, 16.171], [10.624, 9.59, 23.219], [4.357, 5.957, 19.493], [1.274, 7.838, 23.64], [1.268, 0.842, 23.642], [5.374, 2.591, 23.219], [5.433, 0.879, 19.665], [1.272, 4.338, 23.64], [2.826, 9.659, 18.076], [4.081, 7.841, 23.582], [4.275, 9.596, 19.493], [10.623, 2.591, 23.217], [6.799, 8.011, 18.154], [5.424, 2.414, 17.561], [7.446, 2.579, 14.832], [6.848, 9.589, 21.82], [9.371, 6.093, 21.632], [6.471, 10.3, 12.876], [7.147, 7.736, 11.263], [2.02, 6.066, 14.14], [4.634, 9.688, 14.768], [6.192, 5.838, 15.388], [1.787, 4.727, 12.835], [3.08, 0.502, 14.262], [5.582, 9.605, 17.783], [8.104, 9.701, 17.935], [4.536, 6.733, 15.288], [10.376, 0.176, 15.279], [6.224, 6.06, 17.627], [5.452, 3.72, 11.814], [1.189, 4.49, 16.377], [1.018, 9.274, 14.746], [10.652, 7.966, 19.601], [6.516, 9.532, 14.911], [9.445, 6.955, 13.924], [0.706, 7.347, 14.656], [7.329, 4.215, 15.999], [8.215, 7.299, 12.6], [7.196, 4.304, 18.131], [9.28, 5.215, 17.729], [8.584, 9.635, 14.485]]}, "run_times": ["melt and quench of 2 cells with the learned potential PET-MAD, 64 runs (168 atoms): 2,465 to 4,937 s each on 4 vCPUs (AMD EPYC, Intel Xeon).", "r²SCAN relaxation, 128 runs (168 atoms): 427 to 2,432 s each on 16 vCPUs (AMD EPYC, Intel Xeon).", "HSE06 single point, 4 runs (168 atoms): 837 to 1,033 s each on 16 vCPUs (AMD EPYC)."]}